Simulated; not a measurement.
{"material": "amorphous SiO₂/largely crystalline HfO₂ with an oxide layer of 50% Ge and 50% La, at 3.6×10¹⁴ cations/cm²", "family": "thinner and thicker dipole layers between amorphous silica and largely crystalline hafnia", "design": {"dopant": "La", "codopant": "Ge", "share": 50, "cations": 4}, "added_cations_1e14_per_cm2": {"Ge": 1.81, "La": 1.81}, "method": "Learned potentials made this structure. NEP89 quenched the two films, and PET-MAD relaxed them, and then, with every mass set to 25 u, melted the middle of the stack at 5000 K, held it at 3200 K for 4.5 ps, cooled it to 1400 K in 9 ps and then to 100 K, and relaxed it. r²SCAN at 500 eV (PAW, Γ point, dipole correction) then relaxed it for up to 12 steps, towards 0.12 eV/Å. Atoms tagged 0 stayed where the potentials put them, and those tagged 2 moved as one body. The undoped stacks' and crystalline oxides' values were calculated beforehand in the DFT code, with the same PAW files. A threshold shift is the vacuum step of a blank, which is the same stack with a layer of HfO₂, less this stack's. The blank's layer has as many cations as this one. What HSE06 adds to the blank is taken from a blank with eight. No cell was tested for whether bonds still join the silica to the hafnia.", "check_against_measurements": "At this dose the method failed its check. With La, Al and Y, mean shifts from the blank were 0.165 V off, where predicting no shift gives 0.166, though the three came out in the measured order. From the stack with no layer, which wasn't the check's zero, they were 0.05 V off. The measured values were interpolated or scaled from other doses, and the other elements and quantities are unchecked at this one. No measured shift was compared for Ge. Measured with La alone, in other stacks: −55 mV for each 10¹⁴/cm² (Suarez-Segovia et al., IEEE Electron Device Letters), and −0.35 V from a cap of unknown dose (Sato et al., VLSI Symposium 2008).", "limits": "There is no silicon channel, gate metal or fixed charge, and the layer was put at the interface by hand. The potentials have no explicit long-range electrostatics. PET-MAD's energies favour large dipoles more than r²SCAN's do, so it probably exaggerates differences between layers. The slab's free faces can set its gap. The melt's height is fixed by an assumed volume for each oxide, which the added thickness mostly repeats.", "note": "This is one small glass. Its step scatters from glass to glass by 0.6 to 1.2 V, depending on the layer, so only the mean of many is a prediction. A state's shares are as the DFT code divides it among the atoms, and another division would give other shares.", "zero_of_the_shifts": "The blank only adds HfO₂ to HfO₂, which should shift nothing, yet its vacuum step lies 0.21 ± 0.05 V from that of the stack with no layer, for an unknown cause. So the zero of these shifts is unsure by about that much, and those from the blank were mostly more negative than the measured ones.", "threshold_shift_of_all_cells_V": {"mean": -0.225, "standard_error": 0.069, "cells": 127, "mean_from_the_stack_with_no_layer": -0.007}, "r2SCAN": {"vacuum_step_hafnia_less_silica_eV": -1.623, "slab_gap_eV": 4.04, "highest_filled_state_shares": {"Si": 0.0, "O": 0.95, "Hf": 0.03, "Ge": 0.01, "La": 0.0}, "lowest_empty_state_shares": {"Si": 0.0, "O": 0.4, "Hf": 0.58, "Ge": 0.0, "La": 0.02}, "threshold_shift_V": 0.289, "largest_force_left_eV_per_angstrom": 0.117, "dopants": {"Ge": {"effective_coordination_number": 3.96, "oxygen_bond_angstrom": 1.761, "share_of_its_oxygens_on_Si": 0.25, "share_of_its_oxygens_on_Hf": 0.75}, "La": {"effective_coordination_number": 5.56, "oxygen_bond_angstrom": 2.463, "share_of_its_oxygens_on_Si": 0.25, "share_of_its_oxygens_on_Hf": 0.83}}, "Si_O_Si_bridges": 43, "oxygens_on_one_Si": 10, "O_O_bonds": 0}, "structure_from_the_learned_potentials": {"cell_angstrom": [10.5, 10.5, 28.0], "elements": "Si O O Si Si O O O O Si O O O Si O Si O Si O O O O Si O Si Si Si Si O O Si O O O Si Si Si Si O O O O Si O O O Si O O O O O O O O Si O O O O O O O O O Si O Si O Si O Si O O O Hf O O Hf O Hf Hf Hf O O Hf Hf O Hf O O O Hf O Hf O O O O O Hf Hf O O Hf O Hf O O O O O O Hf Hf O O Hf O O O O O Hf O Hf O O O Hf O Hf O O O Hf Hf O O Hf O O O O Ge La O Ge La O O O O O O", "tags": "01111010111010101101110001110011001101001000010100111111110111100010000121221121212121122221121111212221221111211112212212112222221221121211212111111111111", "positions_angstrom": [[6.169, 8.598, 8.467], [3.556, 2.317, 16.619], [10.278, 3.207, 9.588], [3.502, 0.226, 13.243], [7.186, 5.102, 11.19], [3.147, 6.063, 6.708], [2.858, 0.928, 14.562], [7.966, 6.501, 5.965], [5.456, 8.054, 9.802], [8.805, 8.604, 12.109], [0.704, 3.747, 14.056], [3.481, 0.656, 8.128], [7.296, 8.948, 11.625], [1.668, 5.991, 7.398], [6.925, 1.44, 11.895], [1.436, 3.488, 6.099], [2.331, 10.081, 12.279], [8.18, 2.275, 11.249], [7.749, 8.847, 8.658], [1.213, 2.604, 11.758], [5.082, 1.522, 10.027], [1.435, 7.689, 11.394], [9.06, 3.06, 6.445], [9.16, 4.525, 7.089], [2.323, 1.757, 8.315], [1.199, 3.45, 10.36], [4.522, 5.907, 12.074], [1.955, 6.42, 10.484], [2.502, 4.258, 5.086], [5.231, 5.897, 5.308], [8.4, 7.452, 9.467], [7.668, 3.66, 10.59], [0.892, 1.212, 8.837], [1.892, 6.64, 8.878], [5.756, 8.527, 11.315], [0.223, 2.575, 13.05], [6.396, 6.218, 6.452], [1.224, 8.924, 12.413], [6.425, 4.864, 7.389], [9.197, 1.808, 7.478], [8.573, 8.535, 13.738], [5.918, 7.503, 7.308], [6.14, 3.351, 6.812], [2.119, 2.193, 6.763], [5.834, 2.175, 7.882], [2.496, 2.953, 9.448], [3.899, 4.96, 5.735], [5.29, 7.373, 12.35], [10.445, 3.09, 5.504], [4.702, 3.563, 6.063], [1.107, 8.537, 14.014], [5.957, 6.179, 14.978], [1.195, 5.025, 10.772], [5.057, 9.954, 11.372], [3.481, 6.232, 10.9], [5.409, 1.033, 11.497], [3.752, 7.59, 15.317], [8.811, 1.229, 10.111], [7.493, 2.953, 5.93], [1.783, 5.985, 15.57], [7.813, 5.467, 12.627], [9.308, 7.787, 10.78], [0.18, 1.184, 13.858], [9.209, 6.753, 8.296], [0.376, 6.528, 6.478], [5.028, 0.92, 8.546], [7.408, 6.294, 10.076], [9.854, 1.72, 8.96], [5.696, 10.062, 8.046], [9.309, 6.097, 6.848], [1.32, 4.409, 7.459], [3.785, 0.914, 15.887], [7.341, 10.109, 21.096], [5.523, 3.662, 19.249], [2.087, 2.374, 22.862], [5.591, 3.745, 21.387], [4.288, 1.492, 12.55], [5.446, 0.794, 15.656], [3.843, 6.328, 22.49], [2.131, 3.459, 19.286], [2.091, 3.744, 21.389], [7.352, 7.694, 18.7], [9.09, 8.995, 21.389], [5.719, 9.034, 19.332], [5.594, 5.183, 22.913], [7.362, 4.459, 18.44], [0.181, 6.823, 19.004], [7.339, 7.583, 20.905], [0.343, 6.33, 22.49], [0.338, 7.582, 20.905], [9.091, 7.625, 22.862], [6.066, 6.169, 18.811], [9.752, 10.15, 14.546], [5.592, 10.433, 22.912], [4.014, 5.673, 15.356], [0.676, 7.855, 17.43], [9.508, 5.625, 15.041], [0.372, 9.884, 16.155], [2.088, 7.623, 22.864], [7.154, 8.825, 17.116], [2.09, 8.994, 21.391], [7.342, 6.33, 22.489], [3.836, 7.582, 20.906], [8.779, 6.171, 18.722], [0.341, 1.081, 22.487], [0.341, 10.108, 21.099], [0.354, 10.02, 18.188], [6.987, 3.154, 14.527], [3.329, 9.996, 16.651], [9.067, 3.596, 19.268], [0.337, 2.332, 20.903], [3.96, 4.87, 17.3], [1.937, 6.039, 19.191], [0.325, 2.666, 18.582], [3.853, 2.724, 18.528], [9.091, 10.433, 22.913], [3.834, 2.332, 20.903], [7.629, 5.052, 14.642], [0.342, 4.859, 21.1], [2.092, 10.432, 22.913], [1.592, 1.079, 18.313], [5.588, 2.375, 22.858], [4.497, 9.62, 13.819], [1.904, 8.128, 15.82], [2.094, 5.182, 22.914], [3.841, 1.081, 22.488], [9.088, 2.375, 22.858], [3.841, 4.858, 21.099], [5.588, 7.624, 22.861], [9.091, 3.746, 21.387], [3.848, 5.307, 13.402], [7.342, 1.081, 22.486], [3.84, 10.108, 21.099], [9.527, 0.998, 18.386], [7.089, 2.382, 17.295], [5.59, 8.996, 21.388], [3.818, 9.602, 18.619], [7.336, 2.334, 20.902], [4.745, 0.915, 18.642], [3.907, 6.098, 18.875], [9.092, 5.183, 22.913], [9.224, 8.818, 19.23], [7.342, 4.86, 21.097], [1.97, 9.17, 19.321], [6.925, 1.83, 15.624], [6.075, 8.634, 14.995], [8.084, 0.534, 15.211], [0.444, 4.771, 15.465], [7.202, 0.621, 18.734], [7.502, 4.915, 16.647], [3.786, 7.732, 17.876], [5.589, 4.901, 11.419], [10.181, 9.573, 12.238], [9.203, 2.68, 12.435], [0.359, 3.813, 16.938]]}, "structure_after_r2SCAN": {"cell_angstrom": [10.5, 10.5, 28.0], "elements": "Si O O Si Si O O O O Si O O O Si O Si O Si O O O O Si O Si Si Si Si O O Si O O O Si Si Si Si O O O O Si O O O Si O O O O O O O O Si O O O O O O O O O Si O Si O Si O Si O O O Hf O O Hf O Hf Hf Hf O O Hf Hf O Hf O O O Hf O Hf O O O O O Hf Hf O O Hf O Hf O O O O O O Hf Hf O O Hf O O O O O Hf O Hf O O O Hf O Hf O O O Hf Hf O O Hf O O O O Ge La O Ge La O O O O O O", "tags": "01111010111010101101110001110011001101001000010100111111110111100010000121221121212121122221121111212221221111211112212212112222221221121211212111111111111", "positions_angstrom": [[6.169, 8.598, 8.467], [3.63, 2.144, 16.588], [10.272, 3.211, 9.57], [3.503, 0.143, 13.202], [7.21, 5.06, 11.158], [3.147, 6.063, 6.708], [2.877, 0.802, 14.547], [7.966, 6.501, 5.965], [5.486, 8.015, 9.798], [8.815, 8.532, 12.117], [0.756, 3.642, 14.005], [3.481, 0.656, 8.128], [7.296, 8.9, 11.686], [1.668, 5.991, 7.398], [6.927, 1.4, 11.886], [1.436, 3.488, 6.099], [2.328, 10.046, 12.217], [8.187, 2.23, 11.246], [7.749, 8.847, 8.658], [1.215, 2.525, 11.703], [5.075, 1.526, 10.026], [1.421, 7.649, 11.358], [9.06, 3.06, 6.445], [9.16, 4.525, 7.089], [2.323, 1.757, 8.315], [1.198, 3.426, 10.343], [4.544, 5.849, 12.027], [1.958, 6.383, 10.473], [2.502, 4.258, 5.086], [5.231, 5.897, 5.308], [8.392, 7.44, 9.458], [7.697, 3.616, 10.577], [0.892, 1.212, 8.837], [1.892, 6.64, 8.878], [5.766, 8.49, 11.313], [0.249, 2.478, 13.009], [6.396, 6.218, 6.452], [1.234, 8.88, 12.369], [6.425, 4.864, 7.389], [9.197, 1.808, 7.478], [8.632, 8.412, 13.741], [5.918, 7.503, 7.308], [6.14, 3.351, 6.812], [2.119, 2.193, 6.763], [5.834, 2.175, 7.882], [2.502, 2.962, 9.427], [3.899, 4.96, 5.735], [5.3, 7.316, 12.327], [10.445, 3.09, 5.504], [4.702, 3.563, 6.063], [1.157, 8.464, 13.958], [6.014, 6.09, 14.956], [1.197, 4.993, 10.773], [5.079, 9.923, 11.32], [3.484, 6.2, 10.883], [5.413, 1.002, 11.482], [3.791, 7.466, 15.248], [8.822, 1.201, 10.103], [7.493, 2.953, 5.93], [1.826, 5.863, 15.506], [7.831, 5.416, 12.6], [9.304, 7.768, 10.764], [0.232, 1.089, 13.825], [9.209, 6.753, 8.296], [0.376, 6.528, 6.478], [5.028, 0.92, 8.546], [7.424, 6.261, 10.056], [9.854, 1.72, 8.96], [5.696, 10.062, 8.046], [9.309, 6.097, 6.848], [1.32, 4.409, 7.459], [3.85, 0.75, 15.84], [7.395, 9.889, 21.026], [5.567, 3.467, 19.187], [2.141, 2.154, 22.792], [5.645, 3.525, 21.316], [4.291, 1.428, 12.547], [5.509, 0.655, 15.58], [3.897, 6.109, 22.419], [2.181, 3.272, 19.223], [2.144, 3.524, 21.319], [7.408, 7.483, 18.622], [9.144, 8.776, 21.319], [5.788, 8.827, 19.266], [5.647, 4.964, 22.842], [7.418, 4.26, 18.386], [0.238, 6.639, 18.919], [7.393, 7.364, 20.835], [0.397, 6.11, 22.419], [0.392, 7.362, 20.834], [9.144, 7.405, 22.792], [6.121, 5.967, 18.76], [9.815, 10.048, 14.515], [5.646, 10.214, 22.842], [4.073, 5.561, 15.3], [0.75, 7.699, 17.367], [9.542, 5.495, 15.019], [0.434, 9.752, 16.112], [2.142, 7.404, 22.794], [7.194, 8.637, 17.055], [2.144, 8.774, 21.32], [7.396, 6.11, 22.418], [3.889, 7.362, 20.836], [8.838, 5.966, 18.66], [0.395, 0.861, 22.417], [0.394, 9.888, 21.028], [0.424, 9.847, 18.139], [7.021, 3.049, 14.484], [3.414, 9.825, 16.597], [9.135, 3.399, 19.204], [0.391, 2.112, 20.832], [4.009, 4.721, 17.213], [1.982, 5.852, 19.121], [0.384, 2.487, 18.503], [3.91, 2.51, 18.492], [9.144, 10.214, 22.842], [3.888, 2.112, 20.833], [7.662, 4.945, 14.612], [0.396, 4.64, 21.029], [2.145, 10.213, 22.843], [1.662, 0.895, 18.262], [5.642, 2.155, 22.788], [4.493, 9.518, 13.746], [1.952, 7.996, 15.749], [2.147, 4.962, 22.844], [3.895, 0.861, 22.417], [9.142, 2.155, 22.788], [3.895, 4.639, 21.029], [5.642, 7.405, 22.79], [9.145, 3.526, 21.316], [3.901, 5.215, 13.355], [7.395, 0.862, 22.415], [3.894, 9.888, 21.029], [9.595, 0.818, 18.326], [7.149, 2.222, 17.249], [5.644, 8.776, 21.318], [3.885, 9.402, 18.564], [7.39, 2.114, 20.832], [4.815, 0.709, 18.577], [3.959, 5.896, 18.805], [9.146, 4.964, 22.842], [9.27, 8.626, 19.164], [7.396, 4.641, 21.026], [2.034, 8.973, 19.258], [6.976, 1.713, 15.569], [6.098, 8.526, 14.928], [8.149, 0.434, 15.176], [0.491, 4.648, 15.413], [7.274, 0.404, 18.638], [7.529, 4.759, 16.604], [3.868, 7.538, 17.821], [5.612, 4.86, 11.357], [10.182, 9.523, 12.232], [9.217, 2.6, 12.437], [0.415, 3.671, 16.875]]}, "run_times": ["melt and quench of 2 cells with the learned potential PET-MAD, 64 runs (155 atoms): 2,180 to 5,433 s each on 4 vCPUs (AMD EPYC, Intel Xeon).", "r²SCAN relaxation, 128 runs (155 atoms): 104 to 811 s each on 16 vCPUs (AMD EPYC, Intel Xeon).", "HSE06 single point, 4 runs (155 atoms): 494 to 588 s each on 16 vCPUs (AMD EPYC)."]}